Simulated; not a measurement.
{"formula": "TmPd2Si2", "space_group": "I4/mmm", "property": "orbital make-up of the electronic states", "method": {"name": "r²SCAN, with Löwdin's projections of the states", "program": "our DFT code", "known_error": "In our tests on 61 crystals, our DFT code and VASP agreed within 0.05 eV on a centre and 1 point on a share nine times in ten, but another choice of orbitals often changes a share by 10 to 60% of itself, and typically moves a centre by 0.1 eV, or by 0.3 for an early metal's d and 0.7 for a metal's p."}, "notes": ["Our DFT code projects the states on free atoms' orbitals, made orthogonal by Löwdin's method, and our own script averages over energy, so counts and shares are approximate.", "A shell's centre is the mean energy of the middle 80% of its filled states, over all its element's atoms, and its marks are the means around their 10% and 90% points. Its count includes its share of the bonds, so a formally empty shell has one too.", "Energies are from the Fermi level, and states are counted down to −12 eV, or −17 for Tm 5d and Si 3p. A shell may have gaps between its marks, so its centre is a mean and needn't be a level. Weight in a distant band can pull a mark far out, and the centre too.", "Densities of states are of both spins, and are converged to about 5%, except beside narrow peaks and in dips. Those at the Fermi level are averaged over about 0.1 eV, so beside a steep edge they take in its tail.", "The rest of the states lies in shells that aren't named, such as most elements' outer s, or in no orbital, as between the atoms. Most metals' empty p shells aren't projected on, so their neighbours' counts and shares take in part of that weight.", "The d shell of Tm is wide enough to take in part of the neighbours' states, so its weight in the filled states and at the Fermi level can be too high.", "The remaining notes are on the crystal's structure and ground state.", "Tm is calculated as trivalent, with its 4f electrons held in the core, so their moment and levels are left out. Its PAW file is pslibrary's, regenerated with an added f projector that was set by agreement with VASP."], "structure": {"cell": {"a": 4.098, "c": 9.902}, "sites": [["Tm", "2a", 0, 0, 0], ["Pd", "4d", 0, 0.5, 0.25], ["Si", "4e", 0, 0, 0.3842]], "relaxed_in": "r²SCAN", "starting_structure": "a calculated one from the Materials Project"}, "values": {"filled_shells": {"Tm 5d": {"electrons_per_atom": 2.1, "centre_eV": -2.82, "lower_mark_eV": -8.1, "upper_mark_eV": -0.3}, "Pd 4d": {"electrons_per_atom": 9.3, "centre_eV": -4.04, "lower_mark_eV": -5.9, "upper_mark_eV": -2.0}, "Si 3p": {"electrons_per_atom": 3.0, "centre_eV": -3.82, "lower_mark_eV": -6.9, "upper_mark_eV": -0.7}}, "states_at_the_fermi_level_per_eV_per_atom": 0.42, "mean_states_per_eV_per_atom_in_ranges_from_the_fermi_level": {"−1.5 to 0 eV": 0.5, "−0.3 to 0 eV": 0.56, "0 to 0.3 eV": 0.37, "0 to 1.5 eV": 0.3}, "shares_at_the_fermi_level_percent": {"Si 3p": 30, "Pd 4d": 30, "Tm 5d": 27, "the rest": 13}, "states_at_the_fermi_level_per_eV_per_atom_of_its_element": {"Tm 5d": 0.56, "Pd 4d": 0.31, "Si 3p": 0.32}}, "ground_state": {"method": "r²SCAN", "program": "our DFT code", "energy_above_hull_meV_per_atom": 0, "magnetic_order_without_4f_moments": "none"}, "notes_on_the_results": {"notes": ["Within 1.5 eV of the Fermi level the density of states, per eV and atom and averaged over about 0.1 eV, is highest (0.65) at −0.25 eV. It stays above half of that from −2.18 to +0.47 eV. Within 1.5 eV of the Fermi level it is lowest (0.19) at the upper end of that range."]}, "run_times": {"this_property": ["Our DFT code, r²SCAN single point with density of states (5 atoms, 9×9×9 k-mesh, 17×17×17 k-mesh for the density of states): 26 s on 4 vCPUs (AMD EPYC)."]}}